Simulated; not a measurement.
{"formula": "RbNiRuCl6", "space_group": "P312", "property": "magnetic ground state among collinear orders", "method": {"name": "r²SCAN+U+rVV10 (U = 2.4 eV on Ni)", "program": "dft", "known_error": "On oxides and halides with a U in our tests, it told rightly whether a magnet has a net moment or is an antiferromagnet in 158 of 184, missed measured ordered moments by 0.3 μB on average, and gave an order to 10 of 11 that really have none. Its competing phases and elements may have used any of our builds. Put on one zero, their energies agreed within 0.13 meV per atom in nine of ten, but about one magnetic run in fifty ended in another state."}, "notes": ["The moments are spins alone, and a site's is that within a sphere whose radius is about 0.4 of its atom's shortest bond. That holds only a third to three quarters of a 4d or 5d ion's spin."], "caution": "Some of these results are doubtful; see the notes after them.", "values": {"magnetic_order": "antiferromagnetic", "kind_of_order_is_decided_in_this_method": true, "net_moment_μB_per_formula_unit": 0.0, "site_moments_μB": {"Ni": [1.67, -1.67], "Ru": [0.71, -0.71], "Cl": [0.08, -0.08, 0.03, -0.03]}, "list_of_orders_from_another_structure_or_filling": [{"order": "the ground state's order (spins opposed in 1/3 of the Ni–Ru pairs at 3.55 Å and all of the Ni–Ni pairs at 7.37 Å)", "energy_meV_per_magnetic_atom": -66}, {"order": "spins opposed in 1/3 of the Ni–Ru pairs at 3.55 Å and none of the Ni–Ni pairs at 7.37 Å", "energy_meV_per_magnetic_atom": -66}, {"order": "spins opposed in 2/3 of the Ni–Ru pairs at 3.55 Å and all of the Ni–Ni pairs at 7.37 Å", "energy_meV_per_magnetic_atom": -65}, {"order": "Ni opposed to Ru (spins opposed in all of the Ni–Ru pairs at 3.55 Å and none of the Ni–Ni pairs at 7.37 Å)", "energy_meV_per_magnetic_atom": -6.8}, {"order": "parallel spins", "energy_meV_per_magnetic_atom": 0}]}, "structure": {"cell": {"a": 6.157, "c": 7.351}, "sites": [["Rb", "1a", 0, 0, 0], ["Ni", "1d", "1/3", "2/3", 0.5], ["Ru", "1f", "2/3", "1/3", 0.5], ["Cl", "6l", 0.3663, 0.0049, 0.3162]], "relaxed_in": "r²SCAN+U+rVV10 (U = 2.4 eV on Ni)", "starting_structure": "a calculated one from the Alexandria database"}, "ground_state": {"method": "r²SCAN+U+rVV10", "program": "dft", "energy_above_hull_meV_per_atom": 50}, "notes_on_the_results": {"notes": ["By their coarse meshes of k-points, the list's energies can be several meV off.", "Spins are opposed in 1/3 of the Ni–Ru pairs at 3.55 Å. The spins form (101) layers 1.4 to 2.9 Å apart, two up and two down.", "This is the lowest state found from 14 collinear starts. The list's distances and energies, per Ni or Ru atom, are from rougher runs with fewer k-points, on the structure to which parallel spins first relaxed. With the two compared states relaxed and with the full k-points, this state lies 4.9 meV per Ni or Ru atom below parallel spins. The list leaves out further states, from −65 up. In the list, the states at −6.8 and 0 are metals.", "Parallel spins gain 66 meV per Ni or Ru atom on leaving the crystal's symmetry, under which the electrons share a degenerate level's orbitals equally. That comes from filling some of those orbitals rather than others, together with the distortion, and mostly from the filling if the atoms hardly move. The comparison of the orders allows for it.", "In its magnetic order, a distortion strains the crystal by up to 0.6% and shifts atoms by up to 0.02 Å, which is averaged out in the structure that is given. Before that averaging, Ru has 6 Cl (2 at 2.34 and 4 at 2.38 Å).", "The list is from before parallel spins gained 66 meV per Ni or Ru atom, so its differences hold much of that gain, and aren't couplings of the spins.", "The crystal has moments on Ru, which has no U, and in our tests on such compounds the gap in r²SCAN+U+rVV10 was typically a third of HSE06's.", "The ground state leaves out spin–orbit coupling, which is strong on Ru, and can change or remove the moments, and with them the order and any gap."]}}